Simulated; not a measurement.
{"material": "NiB on diamond(001)", "family": "contacts to diamond", "design": {"semiconductor": "diamond", "face": "(001)", "contact": "NiB", "termination": null}, "name": "NiB on diamond(001)", "semiconductor": "diamond", "semiconductor_face": "(001)", "contact": "NiB", "contact_structure": "relaxed from COD 9008947", "contact_space_group": "Cmcm", "spin": "none, so any magnetic order is left out", "terminating_element": null, "segregated_element": null, "method": "Periodic cells of alternating semiconductor and contact, each with two interfaces and its own orientation of the contact, which takes the strain. The learned potential PET-MAD chose each cell's endings and arrangement. Our DFT code then relaxed all but the semiconductor's middle in r²SCAN (PAW, 480 eV). A barrier joins r²SCAN's Fermi level to the bulk's HSE06 band edges through the electrostatic potential in that middle, with spin–orbit coupling in the valence edge. It and the interface energy are means of the cell's two interfaces. The interface energy is against the bulk semiconductor and the strained contact, whose strain energy is the learned potential's, at the chemical potentials given, which are in the middle of any range that is left free, and against the pure element for any added atoms. That with no reservoir has each cell at the potentials that favour it least, of those that the two crystals allow. A relaxation has settled once its forces are under 0.12 eV/Å and the next step promises under 0.03 eV, or once they are under 0.35 eV/Å and two steps have gained under 0.03 eV.", "check_against_measurements": {"summary": "This method failed its comparison with measurements on such contacts. Against published hole barriers of 38 contacts on bare or terminated diamond, it was 0.62 eV off (root mean square), and 0.31 eV too high on average. The difference between two contacts or terminations was 0.66 eV off, which ties with the 0.67 eV of predicting none. Compounds and interface energies are unchecked. That comparison came before terminated faces were made to keep their order, and a rerun of most of those cases was no better. The calculated gap is 5.30 eV, against a measured 5.47 (as quoted by Baumann and Nemanich, Journal of Applied Physics 83, 2072, 1998). So these values are this method's, and aren't known to be a real contact's.", "properties": {}}, "notes": ["every interface is clean and at 0 K; the search lets the outer 3 to 4 Å of each crystal mix, which for a reactive metal can take up most or all of the contact, as that may be only 11 Å thick", "the search is short and can miss the lowest arrangement, and the barriers have no image lowering or band bending", "the k-mesh is shifted to leave out the zone's centre, so states at a band's very edge aren't sampled; a negative barrier means that the Fermi level lies in the band, and its size is rough", "VASP supplied the band edges' small steps from the k-mesh to the true extrema, and the spin–orbit shift"], "electron_barrier_eV": 4.32, "hole_barrier_eV": 0.98, "hse06_band_gap_eV": 5.3, "interface_energy_J_per_m2": 3.75, "interface_energy_with_no_reservoir_J_per_m2": 3.85, "values_are": "means over the cells", "cells_without_a_result": 0, "barrier_standard_error_eV": 0.24, "barrier_standard_error_is": "from these cells' scatter", "chemical_potentials_against_the_elements_eV": {"C": 0.0, "Ni": -0.25, "B": -0.25}, "cells": [{"contact_face": "(001)", "contact_strains_percent": [-2.4, -2.5], "area_angstrom2": 50.7, "formula": "C144B43Ni45", "electron_barrier_eV": 4.08, "hole_barrier_eV": 1.22, "interface_energy_J_per_m2": 3.85, "k_mesh": [4, 4, 1], "largest_force_eV_per_angstrom": 0.338, "relaxation_settled": true, "thickest_mixed_layer_angstrom": 0.0, "contact_atoms": 88, "contact_atoms_over_3.6_angstrom_from_the_semiconductors": 50, "structure_from_the_learned_potential": {"lattice_angstrom": [[-5.035, 5.035, 0.0], [-2.518, -7.553, 0.0], [-0.493, 0.748, 30.197]], "species": ["B", "Ni", "B", "Ni", "Ni", "Ni", "B", "B", "B", "Ni", "Ni", "Ni", "Ni", "B", "B", "Ni", "B", "Ni", "B", "B", "Ni", "Ni", "Ni", "Ni", "Ni", "B", "B", "B", "B", "C", "C", "C", "C", "C", "C", "C", "C", "C", "C", "C", "C", "C", "C", "C", "C", "C", "C", "C", "C", "C", "C", "C", "C", "C", "C", "C", "C", "C", "C", "C", "C", "C", "C", "C", "C", "C", "C", "C", "C", "C", "C", "C", "C", "C", "C", "C", "C", "C", "C", "C", "C", "C", "C", "C", "C", "C", "C", "C", "C", "C", "C", "C", "C", "C", "C", "C", "C", "C", "C", "C", "C", "C", "C", "C", "C", "C", "C", "C", "C", "C", "C", "C", "C", "C", "C", "C", "C", "C", "C", "C", "C", "C", "C", "C", "C", "C", "C", "C", "C", "C", "C", "C", "C", "C", "C", "C", "C", "C", "C", "C", "C", "C", "C", "C", "C", "C", "C", "C", "C", "C", "C", "C", "C", "C", "C", "C", "C", "C", "C", "C", "C", "C", "C", "C", "C", "C", "C", "C", "C", "C", "C", "C", "C", "B", "B", "B", "B", "Ni", "Ni", "Ni", "Ni", "Ni", "B", "B", "Ni", "B", "Ni", "Ni", "B", "Ni", "B", "Ni", "Ni", "B", "B", "B", "Ni", "Ni", "Ni", "B", "Ni", "B", "B", "B", "B", "B", "B", "Ni", "Ni", "Ni", "Ni", "Ni", "B", "B", "B", "B", "B", "Ni", "Ni", "Ni", "Ni", "Ni", "B", "B", "B", "B", "B", "Ni", "Ni", "Ni", "Ni", "Ni"], "cartesian_positions_angstrom": [[-3.132, 0.965, -11.659], [-2.171, -5.973, -11.663], [-4.62, 4.514, -11.646], [-5.22, 1.041, -11.652], [-1.677, -0.463, -11.645], [-3.198, 3.074, -11.641], [-5.123, -1.048, -11.6], [-3.64, -4.531, -11.593], [-1.634, -2.523, -11.587], [-3.707, -2.48, -11.554], [-1.79, 1.614, -10.245], [-5.26, 3.153, -10.193], [-2.255, -3.863, -10.167], [-3.842, 1.657, -10.182], [-0.28, 0.188, -10.177], [-3.682, -0.408, -10.13], [-5.802, -0.373, -10.1], [-5.804, -2.471, -10.08], [-4.345, -3.923, -9.967], [-2.219, -1.825, -9.935], [-2.21, -5.968, -8.889], [-5.232, 1.028, -8.864], [-1.457, -0.277, -8.622], [-3.753, -2.462, -8.593], [-3.426, 2.778, -8.558], [-3.812, -4.792, -8.459], [-1.364, -2.382, -8.164], [-3.724, -0.182, -8.118], [-6.226, -2.583, -8.053], [-5.012, 2.51, -7.187], [-0.041, -0.026, -7.168], [-4.895, -0.004, -7.082], [-2.535, -2.494, -7.081], [-5.007, -2.506, -7.071], [-2.938, -5.016, -7.071], [-2.554, -0.015, -7.041], [-4.704, -5.013, -7.011], [-5.034, 3.766, -6.283], [-5.012, 1.263, -6.272], [-2.618, -6.317, -6.268], [-2.57, -3.756, -6.256], [-5.046, -1.248, -6.242], [-2.482, 1.254, -6.221], [-2.527, -1.262, -6.198], [-4.96, -3.749, -6.197], [-6.277, -3.778, -5.361], [-6.325, -1.244, -5.369], [-6.298, 1.239, -5.374], [-3.768, 1.288, -5.339], [-1.253, -1.278, -5.338], [-1.272, 1.217, -5.294], [-3.781, -1.246, -5.304], [-3.767, -3.737, -5.273], [-6.301, -2.513, -4.471], [-6.301, 0.002, -4.473], [-1.262, -2.53, -4.465], [-3.776, 2.53, -4.456], [-3.771, 0.013, -4.448], [-1.253, -0.023, -4.432], [-3.774, -5.036, -4.428], [-3.777, -2.502, -4.412], [-2.518, -5.036, -3.561], [-2.518, -2.518, -3.561], [-2.518, 0.0, -3.561], [-5.036, -2.518, -3.561], [-5.036, 0.0, -3.561], [-5.036, 2.518, -3.561], [-2.518, -7.553, -3.561], [-5.036, -5.036, -3.561], [-2.518, -3.777, -2.67], [-2.518, -1.259, -2.67], [-2.518, 1.259, -2.67], [-5.036, -1.259, -2.67], [-5.036, 1.259, -2.67], [-5.036, 3.777, -2.67], [-2.518, -6.294, -2.67], [-5.036, -3.777, -2.67], [-6.294, -1.259, -1.78], [-6.294, 1.259, -1.78], [-1.259, -1.259, -1.78], [-3.777, -3.777, -1.78], [-3.777, -1.259, -1.78], [-3.777, 1.259, -1.78], [-6.294, -3.777, -1.78], [-1.259, 1.259, -1.78], [-6.294, 0.0, -0.89], [-1.259, -2.518, -0.89], [-1.259, 0.0, -0.89], [-3.777, -2.518, -0.89], [-3.777, 0.0, -0.89], [-3.777, 2.518, -0.89], [-6.294, -2.518, -0.89], [-3.777, -5.036, -0.89], [-5.036, -2.518, 0.0], [-5.036, 0.0, 0.0], [-5.036, 2.518, 0.0], [-2.518, -5.036, 0.0], [-2.518, -2.518, 0.0], [-2.518, 0.0, 0.0], [-5.036, -5.036, 0.0], [-2.518, -7.553, 0.0], [-5.036, -1.259, 0.89], [-5.036, 1.259, 0.89], [-5.036, 3.777, 0.89], [-2.518, -3.777, 0.89], [-2.518, -1.259, 0.89], [-2.518, 1.259, 0.89], [-5.036, -3.777, 0.89], [-2.518, -6.294, 0.89], [-3.777, -3.777, 1.78], [-3.777, -1.259, 1.78], [-3.777, 1.259, 1.78], [-6.294, -1.259, 1.78], [-6.294, 1.259, 1.78], [-1.259, -1.259, 1.78], [-1.259, 1.259, 1.78], [-6.294, -3.777, 1.78], [-3.777, -2.518, 2.67], [-3.777, 0.0, 2.67], [-3.777, 2.518, 2.67], [-6.294, 0.0, 2.67], [-1.259, -2.518, 2.67], [-1.259, 0.0, 2.67], [-3.777, -5.036, 2.67], [-6.294, -2.518, 2.67], [-2.518, -5.036, 3.561], [-2.518, -2.518, 3.561], [-2.518, 0.0, 3.561], [-5.036, -2.518, 3.561], [-5.036, 0.0, 3.561], [-5.036, 2.518, 3.561], [-2.518, -7.553, 3.561], [-5.036, -5.036, 3.561], [-5.032, -3.774, 4.434], [-5.033, 1.262, 4.441], [-2.511, 1.255, 4.443], [-5.032, -1.262, 4.443], [-2.514, -1.262, 4.453], [-5.039, 3.781, 4.445], [-2.518, -3.78, 4.459], [-2.526, -6.294, 4.455], [-6.291, -3.753, 5.304], [-3.772, -1.28, 5.324], [-3.769, 1.265, 5.322], [-6.286, 1.274, 5.346], [-6.295, -1.242, 5.335], [-3.783, -3.788, 5.36], [-1.267, 1.256, 5.362], [-1.263, -1.247, 5.363], [-3.77, 2.569, 6.175], [-3.787, -0.042, 6.192], [-6.302, -2.509, 6.194], [-3.776, -2.53, 6.225], [-6.282, 0.034, 6.234], [-1.248, -2.516, 6.246], [-3.784, -5.057, 6.272], [-1.287, 0.02, 6.266], [-4.974, 2.55, 7.095], [-5.056, -2.52, 7.094], [-4.998, -0.003, 7.127], [-2.526, -7.544, 7.139], [-2.574, 2.538, 7.155], [-2.491, -5.031, 7.166], [-2.605, -0.012, 7.158], [-2.52, -2.532, 7.176], [-4.709, 1.293, 7.909], [-5.051, -1.277, 7.939], [-2.946, 1.278, 7.964], [-4.997, 3.791, 7.97], [-2.371, -6.296, 7.975], [-5.065, -3.755, 7.975], [-2.561, -1.276, 8.056], [-2.499, -3.786, 8.086], [-1.189, -1.327, 8.94], [-6.232, -1.44, 9.008], [-3.886, -3.647, 9.051], [-3.808, 1.506, 9.353], [-5.941, 1.518, 9.454], [-6.27, -3.731, 9.495], [-3.969, -1.548, 9.526], [-2.708, -5.272, 9.763], [-2.205, 0.32, 9.783], [-4.728, -3.091, 10.824], [-4.342, 2.367, 10.863], [-0.766, -1.215, 10.976], [-3.284, -6.672, 10.996], [-6.195, -1.673, 11.024], [-4.768, -5.128, 11.062], [-2.793, -1.074, 11.071], [-2.733, -3.145, 11.092], [-6.354, 0.393, 11.073], [-4.302, 0.35, 11.137], [-6.219, -3.743, 12.446], [-4.145, -3.787, 12.48], [-3.633, 1.757, 12.486], [-2.6, -7.348, 12.495], [-5.708, 1.811, 12.535], [-4.187, -1.726, 12.539], [-2.696, -5.259, 12.545], [-2.095, -1.786, 12.541], [-2.165, 0.314, 12.559], [-5.643, -0.3, 12.55], [-4.306, 2.437, 14.014], [-3.307, -6.639, 14.037], [-6.336, 0.406, 14.044], [-2.799, -1.094, 14.046], [-4.826, -3.121, 14.013], [-0.707, -1.164, 14.023], [-4.754, -5.185, 14.026], [-2.74, -3.184, 14.036], [-4.244, 0.349, 14.036], [-6.265, -1.692, 14.02], [-3.624, 1.74, 15.536], [-2.616, -7.327, 15.543], [-5.639, -0.28, 15.546], [-2.118, -1.788, 15.555], [-4.132, -3.798, 15.544], [-2.188, 0.296, 15.553], [-6.208, -3.728, 15.544], [-4.202, -1.723, 15.546], [-5.707, 1.811, 15.539], [-2.689, -5.24, 15.546], [-4.318, 2.419, 17.041], [-3.301, -6.633, 17.047], [-6.325, 0.41, 17.053], [-2.812, -1.107, 17.079], [-4.808, -3.105, 17.072], [-0.722, -1.172, 17.055], [-4.746, -5.189, 17.056], [-2.737, -3.172, 17.065], [-4.251, 0.321, 17.07], [-6.244, -1.671, 17.072]]}, "structure_relaxed_in_r2scan": {"lattice_angstrom": [[-5.035, 5.035, 0.0], [-2.518, -7.553, 0.0], [-0.503, 0.764, 30.162]], "species": ["B", "Ni", "B", "Ni", "Ni", "Ni", "B", "B", "B", "Ni", "Ni", "Ni", "Ni", "B", "B", "Ni", "B", "Ni", "B", "B", "Ni", "Ni", "Ni", "Ni", "Ni", "B", "B", "B", "B", "C", "C", "C", "C", "C", "C", "C", "C", "C", "C", "C", "C", "C", "C", "C", "C", "C", "C", "C", "C", "C", "C", "C", "C", "C", "C", "C", "C", "C", "C", "C", "C", "C", "C", "C", "C", "C", "C", "C", "C", "C", "C", "C", "C", "C", "C", "C", "C", "C", "C", "C", "C", "C", "C", "C", "C", "C", "C", "C", "C", "C", "C", "C", "C", "C", "C", "C", "C", "C", "C", "C", "C", "C", "C", "C", "C", "C", "C", "C", "C", "C", "C", "C", "C", "C", "C", "C", "C", "C", "C", "C", "C", "C", "C", "C", "C", "C", "C", "C", "C", "C", "C", "C", "C", "C", "C", "C", "C", "C", "C", "C", "C", "C", "C", "C", "C", "C", "C", "C", "C", "C", "C", "C", "C", "C", "C", "C", "C", "C", "C", "C", "C", "C", "C", "C", "C", "C", "C", "C", "C", "C", "C", "C", "C", "B", "B", "B", "B", "Ni", "Ni", "Ni", "Ni", "Ni", "B", "B", "Ni", "B", "Ni", "Ni", "B", "Ni", "B", "Ni", "Ni", "B", "B", "B", "Ni", "Ni", "Ni", "B", "Ni", "B", "B", "B", "B", "B", "B", "Ni", "Ni", "Ni", "Ni", "Ni", "B", "B", "B", "B", "B", "Ni", "Ni", "Ni", "Ni", "Ni", "B", "B", "B", "B", "B", "Ni", "Ni", "Ni", "Ni", "Ni"], "cartesian_positions_angstrom": [[-3.135, 0.931, -11.65], [-2.188, -6.012, -11.62], [-4.636, 4.467, -11.625], [-5.224, 1.007, -11.624], [-1.692, -0.496, -11.634], [-3.213, 3.03, -11.595], [-5.13, -1.084, -11.594], [-3.65, -4.57, -11.55], [-1.642, -2.573, -11.589], [-3.719, -2.51, -11.563], [-1.814, 1.582, -10.205], [-5.291, 3.099, -10.174], [-2.263, -3.886, -10.16], [-3.854, 1.603, -10.147], [-0.304, 0.14, -10.146], [-3.699, -0.442, -10.137], [-5.815, -0.415, -10.098], [-5.817, -2.523, -10.08], [-4.327, -3.973, -9.88], [-2.23, -1.847, -9.946], [-2.216, -5.964, -8.853], [-5.267, 0.956, -8.819], [-1.524, -0.296, -8.636], [-3.743, -2.47, -8.588], [-3.478, 2.794, -8.594], [-3.871, -4.824, -8.286], [-1.372, -2.376, -8.185], [-3.707, -0.268, -8.122], [-6.235, -2.604, -8.055], [-5.014, 2.515, -7.195], [-0.021, -0.015, -7.167], [-4.892, -0.009, -7.078], [-2.512, -2.506, -7.087], [-5.02, -2.51, -7.086], [-2.674, -5.032, -7.123], [-2.57, -0.021, -7.043], [-4.931, -5.015, -7.048], [-5.053, 3.764, -6.288], [-5.001, 1.265, -6.269], [-2.559, -6.298, -6.277], [-2.517, -3.776, -6.27], [-5.039, -1.26, -6.243], [-2.508, 1.257, -6.234], [-2.532, -1.272, -6.2], [-5.006, -3.763, -6.215], [-6.299, -3.773, -5.353], [-6.309, -1.253, -5.36], [-6.285, 1.25, -5.36], [-3.766, 1.274, -5.327], [-1.257, -1.272, -5.333], [-1.257, 1.243, -5.328], [-3.782, -1.258, -5.302], [-3.765, -3.769, -5.315], [-6.301, -2.515, -4.462], [-6.297, -0.003, -4.468], [-1.254, -2.526, -4.457], [-3.778, 2.526, -4.454], [-3.778, 0.006, -4.443], [-1.257, -0.007, -4.447], [-3.773, -5.039, -4.446], [-3.775, -2.518, -4.433], [-2.518, -5.036, -3.561], [-2.518, -2.518, -3.561], [-2.518, 0.0, -3.561], [-5.036, -2.518, -3.561], [-5.036, 0.0, -3.561], [-5.036, 2.518, -3.561], [-2.518, -7.553, -3.561], [-5.036, -5.036, -3.561], [-2.518, -3.777, -2.67], [-2.518, -1.259, -2.67], [-2.518, 1.259, -2.67], [-5.036, -1.259, -2.67], [-5.036, 1.259, -2.67], [-5.036, 3.777, -2.67], [-2.518, -6.294, -2.67], [-5.036, -3.777, -2.67], [-6.294, -1.259, -1.78], [-6.294, 1.259, -1.78], [-1.259, -1.259, -1.78], [-3.777, -3.777, -1.78], [-3.777, -1.259, -1.78], [-3.777, 1.259, -1.78], [-6.294, -3.777, -1.78], [-1.259, 1.259, -1.78], [-6.294, 0.0, -0.89], [-1.259, -2.518, -0.89], [-1.259, 0.0, -0.89], [-3.777, -2.518, -0.89], [-3.777, 0.0, -0.89], [-3.777, 2.518, -0.89], [-6.294, -2.518, -0.89], [-3.777, -5.036, -0.89], [-5.036, -2.518, 0.0], [-5.036, 0.0, 0.0], [-5.036, 2.518, 0.0], [-2.518, -5.036, 0.0], [-2.518, -2.518, 0.0], [-2.518, 0.0, 0.0], [-5.036, -5.036, 0.0], [-2.518, -7.553, 0.0], [-5.036, -1.259, 0.89], [-5.036, 1.259, 0.89], [-5.036, 3.777, 0.89], [-2.518, -3.777, 0.89], [-2.518, -1.259, 0.89], [-2.518, 1.259, 0.89], [-5.036, -3.777, 0.89], [-2.518, -6.294, 0.89], [-3.777, -3.777, 1.78], [-3.777, -1.259, 1.78], [-3.777, 1.259, 1.78], [-6.294, -1.259, 1.78], [-6.294, 1.259, 1.78], [-1.259, -1.259, 1.78], [-1.259, 1.259, 1.78], [-6.294, -3.777, 1.78], [-3.777, -2.518, 2.67], [-3.777, 0.0, 2.67], [-3.777, 2.518, 2.67], [-6.294, 0.0, 2.67], [-1.259, -2.518, 2.67], [-1.259, 0.0, 2.67], [-3.777, -5.036, 2.67], [-6.294, -2.518, 2.67], [-2.518, -5.036, 3.561], [-2.518, -2.518, 3.561], [-2.518, 0.0, 3.561], [-5.036, -2.518, 3.561], [-5.036, 0.0, 3.561], [-5.036, 2.518, 3.561], [-2.518, -7.553, 3.561], [-5.036, -5.036, 3.561], [-5.029, -3.777, 4.447], [-5.031, 1.261, 4.446], [-2.513, 1.258, 4.451], [-5.037, -1.26, 4.447], [-2.523, -1.259, 4.449], [-5.035, 3.777, 4.449], [-2.52, -3.778, 4.45], [-2.516, -6.292, 4.454], [-6.289, -3.775, 5.326], [-3.776, -1.266, 5.341], [-3.77, 1.256, 5.332], [-6.295, 1.27, 5.339], [-6.293, -1.252, 5.343], [-3.771, -3.787, 5.356], [-1.258, 1.253, 5.357], [-1.268, -1.255, 5.347], [-3.766, 2.522, 6.204], [-3.779, -0.011, 6.219], [-6.299, -2.517, 6.202], [-3.769, -2.53, 6.236], [-6.284, 0.022, 6.222], [-1.262, -2.51, 6.242], [-3.764, -5.052, 6.258], [-1.276, 0.003, 6.252], [-5.005, 2.534, 7.104], [-5.046, -2.53, 7.097], [-5.026, 0.004, 7.129], [-2.524, -7.551, 7.139], [-2.519, 2.518, 7.159], [-2.482, -5.027, 7.166], [-2.563, -0.009, 7.168], [-2.525, -2.528, 7.186], [-4.931, 1.286, 7.939], [-5.088, -1.277, 7.934], [-2.685, 1.261, 8.009], [-5.025, 3.783, 7.978], [-2.374, -6.3, 7.973], [-5.03, -3.768, 7.978], [-2.54, -1.272, 8.061], [-2.497, -3.778, 8.089], [-1.204, -1.347, 8.949], [-6.223, -1.528, 9.017], [-3.89, -3.639, 9.079], [-3.874, 1.472, 9.183], [-5.996, 1.536, 9.483], [-6.263, -3.729, 9.478], [-4.041, -1.554, 9.528], [-2.747, -5.339, 9.714], [-2.216, 0.336, 9.744], [-4.742, -3.103, 10.834], [-4.329, 2.326, 10.779], [-0.784, -1.26, 10.974], [-3.297, -6.706, 10.995], [-6.215, -1.699, 11.033], [-4.781, -5.14, 11.05], [-2.822, -1.11, 11.037], [-2.767, -3.188, 11.061], [-6.368, 0.348, 11.042], [-4.33, 0.327, 11.094], [-6.231, -3.764, 12.458], [-4.159, -3.826, 12.479], [-3.651, 1.73, 12.444], [-2.609, -7.373, 12.488], [-5.73, 1.778, 12.49], [-4.203, -1.753, 12.524], [-2.709, -5.278, 12.518], [-2.117, -1.821, 12.518], [-2.187, 0.288, 12.512], [-5.649, -0.321, 12.545], [-4.312, 2.398, 13.987], [-3.31, -6.672, 14.012], [-6.339, 0.376, 14.026], [-2.803, -1.123, 14.024], [-4.83, -3.159, 14.008], [-0.709, -1.208, 13.991], [-4.756, -5.227, 14.004], [-2.739, -3.216, 14.025], [-4.236, 0.31, 14.023], [-6.257, -1.726, 14.016], [-3.638, 1.719, 15.515], [-2.626, -7.354, 15.522], [-5.652, -0.305, 15.531], [-2.126, -1.816, 15.535], [-4.145, -3.825, 15.537], [-2.2, 0.273, 15.533], [-6.222, -3.753, 15.53], [-4.216, -1.745, 15.526], [-5.724, 1.786, 15.522], [-2.708, -5.264, 15.529], [-4.324, 2.394, 17.025], [-3.309, -6.66, 17.031], [-6.334, 0.378, 17.042], [-2.817, -1.142, 17.052], [-4.816, -3.138, 17.069], [-0.721, -1.204, 17.027], [-4.743, -5.223, 17.032], [-2.743, -3.214, 17.052], [-4.245, 0.293, 17.041], [-6.249, -1.714, 17.064]]}}, {"contact_face": "(130)", "contact_strains_percent": [-1.2, -5.0], "area_angstrom2": 31.7, "formula": "C110B26Ni28", "electron_barrier_eV": 4.57, "hole_barrier_eV": 0.73, "interface_energy_J_per_m2": 3.65, "k_mesh": [6, 6, 1], "largest_force_eV_per_angstrom": 0.293, "relaxation_settled": true, "thickest_mixed_layer_angstrom": 0.0, "contact_atoms": 54, "contact_atoms_over_3.6_angstrom_from_the_semiconductors": 32, "structure_from_the_learned_potential": {"lattice_angstrom": [[2.518, 5.035, 0.0], [-5.035, 2.518, 0.0], [-0.874, 0.632, 33.613]], "species": ["B", "B", "Ni", "Ni", "Ni", "Ni", "B", "B", "B", "Ni", "Ni", "Ni", "Ni", "B", "B", "C", "C", "C", "C", "C", "C", "C", "C", "C", "C", "C", "C", "C", "C", "C", "C", "C", "C", "C", "C", "C", "C", "C", "C", "C", "C", "C", "C", "C", "C", "C", "C", "C", "C", "C", "C", "C", "C", "C", "C", "C", "C", "C", "C", "C", "C", "C", "C", "C", "C", "C", "C", "C", "C", "C", "C", "C", "C", "C", "C", "C", "C", "C", "C", "C", "C", "C", "C", "C", "C", "C", "C", "C", "C", "C", "C", "C", "C", "C", "C", "C", "C", "C", "C", "C", "C", "C", "C", "C", "C", "C", "C", "C", "C", "C", "C", "C", "C", "C", "C", "C", "C", "C", "C", "C", "C", "C", "C", "C", "C", "B", "B", "Ni", "Ni", "Ni", "Ni", "B", "B", "B", "Ni", "Ni", "Ni", "Ni", "B", "B", "B", "B", "Ni", "Ni", "Ni", "Ni", "B", "B", "B", "B", "Ni", "Ni", "Ni", "Ni", "B", "B", "B", "B", "Ni", "Ni", "Ni", "Ni", "B", "B"], "cartesian_positions_angstrom": [[0.105, 2.403, -13.804], [-2.448, 3.692, -13.793], [-0.84, 0.566, -13.607], [-3.438, 1.8, -13.557], [-0.462, 4.287, -13.281], [-3.082, 5.591, -13.219], [-1.459, 2.445, -13.033], [-4.03, 3.701, -12.912], [-1.356, 5.584, -11.975], [-2.346, 3.727, -11.639], [-2.148, 1.277, -11.527], [-4.876, 2.551, -11.326], [0.232, 2.453, -11.322], [-0.17, 4.489, -11.111], [-2.798, 5.558, -11.028], [0.023, 1.243, -9.797], [-0.003, 3.769, -9.771], [-2.548, 6.342, -9.754], [-2.498, 3.313, -9.699], [-2.496, 1.722, -9.691], [-1.267, 6.341, -8.931], [-3.769, 3.73, -8.929], [-1.236, 1.312, -8.911], [-1.246, 3.72, -8.909], [1.25, 3.812, -8.912], [-1.254, 5.041, -8.052], [-3.759, 5.032, -8.03], [1.237, 5.06, -8.018], [-3.814, 2.519, -7.971], [-1.203, 2.52, -7.953], [-2.51, 5.041, -7.146], [-0.003, 5.046, -7.136], [-2.516, 2.526, -7.102], [0.03, 2.52, -7.101], [2.5, 5.045, -7.102], [-2.516, 6.299, -6.228], [0.019, 3.787, -6.23], [-2.517, 3.787, -6.231], [-0.001, 6.298, -6.234], [-0.004, 1.268, -6.22], [-1.25, 3.787, -5.347], [1.267, 3.779, -5.33], [-1.26, 1.262, -5.332], [-1.253, 6.302, -5.338], [-3.78, 3.779, -5.336], [-1.26, 2.528, -4.452], [-3.778, 2.522, -4.448], [-1.258, 5.044, -4.454], [1.257, 2.518, -4.446], [1.262, 5.04, -4.447], [0.0, 5.036, -3.561], [-2.518, 2.518, -3.561], [-2.518, 5.036, -3.561], [0.0, 0.0, -3.561], [0.0, 2.518, -3.561], [0.0, 6.294, -2.67], [-2.518, 3.777, -2.67], [-2.518, 6.294, -2.67], [0.0, 1.259, -2.67], [0.0, 3.777, -2.67], [1.259, 3.777, -1.78], [-1.259, 1.259, -1.78], [-1.259, 3.777, -1.78], [-1.259, 6.294, -1.78], [-3.777, 3.777, -1.78], [1.259, 5.036, -0.89], [-1.259, 2.518, -0.89], [-1.259, 5.036, -0.89], [-3.777, 2.518, -0.89], [1.259, 2.518, -0.89], [-2.518, 5.036, 0.0], [0.0, 0.0, 0.0], [0.0, 2.518, 0.0], [0.0, 5.036, 0.0], [-2.518, 2.518, 0.0], [-2.518, 6.294, 0.89], [0.0, 1.259, 0.89], [0.0, 3.777, 0.89], [-2.518, 1.259, 0.89], [-2.518, 3.777, 0.89], [-1.259, 3.777, 1.78], [-1.259, 6.294, 1.78], [-3.777, 3.777, 1.78], [1.259, 3.777, 1.78], [-1.259, 1.259, 1.78], [-1.259, 5.036, 2.67], [-3.777, 2.518, 2.67], [1.259, 2.518, 2.67], [1.259, 5.036, 2.67], [-1.259, 2.518, 2.67], [0.0, 2.518, 3.561], [0.0, 5.036, 3.561], [-2.518, 2.518, 3.561], [-2.518, 5.036, 3.561], [0.0, 0.0, 3.561], [-2.515, 1.26, 4.438], [-2.514, 3.774, 4.449], [-2.514, 6.291, 4.444], [-0.006, 3.776, 4.45], [0.001, 1.261, 4.447], [-1.254, 6.294, 5.325], [1.254, 3.778, 5.337], [-1.25, 1.264, 5.331], [-1.27, 3.779, 5.34], [-3.768, 3.779, 5.336], [-1.29, 5.041, 6.215], [1.258, 5.045, 6.208], [-3.755, 2.516, 6.21], [-3.791, 5.038, 6.245], [-1.255, 2.513, 6.247], [-0.054, 5.05, 7.064], [-4.996, 2.524, 7.076], [-2.495, 2.5, 7.13], [-2.54, 5.046, 7.14], [-0.005, 2.527, 7.164], [-0.012, 3.856, 8.016], [-0.024, 6.247, 8.028], [-2.502, 3.752, 8.024], [-2.524, 6.352, 8.041], [0.012, 1.218, 8.04], [-1.28, 0.801, 8.798], [1.24, 4.247, 8.812], [-3.741, 3.735, 8.867], [-1.249, 3.811, 8.884], [-1.282, 6.332, 8.91], [-3.491, 4.52, 10.142], [-1.092, 3.078, 10.22], [-1.486, 5.116, 10.435], [-3.934, 2.498, 10.446], [-1.621, 1.249, 10.637], [1.093, 3.836, 10.754], [0.102, 1.98, 11.087], [-2.26, 6.38, 12.027], [0.207, 5.118, 12.148], [-3.203, 4.488, 12.334], [-0.789, 3.276, 12.394], [-0.33, 0.726, 12.671], [-2.929, 1.958, 12.721], [1.193, 3.869, 12.907], [-1.358, 5.161, 12.918], [-1.29, 2.074, 14.03], [-3.799, 3.337, 14.022], [0.305, 5.204, 14.34], [-2.26, 6.484, 14.342], [0.617, 2.732, 14.545], [-1.905, 4.006, 14.552], [-0.32, 0.866, 14.855], [-2.845, 2.106, 14.848], [-0.287, 4.069, 15.961], [-2.808, 5.334, 15.955], [-1.232, 2.196, 16.246], [-3.744, 3.442, 16.233], [1.62, 4.752, 16.495], [-0.891, 5.998, 16.481], [0.682, 2.86, 16.772], [-1.839, 4.125, 16.766], [-1.799, 1.053, 17.88], [-4.324, 2.293, 17.871], [-0.218, 4.189, 18.176], [-2.74, 5.461, 18.182], [0.137, 1.711, 18.387], [-2.428, 2.99, 18.388], [1.673, 4.857, 18.705], [-0.836, 6.121, 18.696]]}, "structure_relaxed_in_r2scan": {"lattice_angstrom": [[2.518, 5.035, 0.0], [-5.035, 2.518, 0.0], [-0.947, 0.665, 33.605]], "species": ["B", "B", "Ni", "Ni", "Ni", "Ni", "B", "B", "B", "Ni", "Ni", "Ni", "Ni", "B", "B", "C", "C", "C", "C", "C", "C", "C", "C", "C", "C", "C", "C", "C", "C", "C", "C", "C", "C", "C", "C", "C", "C", "C", "C", "C", "C", "C", "C", "C", "C", "C", "C", "C", "C", "C", "C", "C", "C", "C", "C", "C", "C", "C", "C", "C", "C", "C", "C", "C", "C", "C", "C", "C", "C", "C", "C", "C", "C", "C", "C", "C", "C", "C", "C", "C", "C", "C", "C", "C", "C", "C", "C", "C", "C", "C", "C", "C", "C", "C", "C", "C", "C", "C", "C", "C", "C", "C", "C", "C", "C", "C", "C", "C", "C", "C", "C", "C", "C", "C", "C", "C", "C", "C", "C", "C", "C", "C", "C", "C", "C", "B", "B", "Ni", "Ni", "Ni", "Ni", "B", "B", "B", "Ni", "Ni", "Ni", "Ni", "B", "B", "B", "B", "Ni", "Ni", "Ni", "Ni", "B", "B", "B", "B", "Ni", "Ni", "Ni", "Ni", "B", "B", "B", "B", "Ni", "Ni", "Ni", "Ni", "B", "B"], "cartesian_positions_angstrom": [[0.156, 2.403, -13.763], [-2.394, 3.683, -13.785], [-0.799, 0.539, -13.598], [-3.393, 1.786, -13.547], [-0.426, 4.291, -13.282], [-3.031, 5.576, -13.234], [-1.412, 2.434, -13.001], [-3.972, 3.684, -12.885], [-1.321, 5.6, -11.959], [-2.269, 3.74, -11.62], [-2.1, 1.246, -11.514], [-4.77, 2.526, -11.359], [0.209, 2.447, -11.404], [-0.209, 4.462, -11.106], [-2.79, 5.584, -11.049], [0.017, 1.231, -9.807], [-0.006, 3.754, -9.778], [-2.557, 6.323, -9.755], [-2.502, 3.299, -9.71], [-2.506, 1.71, -9.686], [-1.278, 6.329, -8.932], [-3.78, 3.719, -8.94], [-1.236, 1.302, -8.917], [-1.241, 3.7, -8.92], [1.241, 3.802, -8.923], [-1.26, 5.024, -8.061], [-3.753, 5.02, -8.036], [1.233, 5.051, -8.024], [-3.821, 2.511, -7.975], [-1.214, 2.511, -7.961], [-2.508, 5.035, -7.146], [-0.01, 5.037, -7.14], [-2.521, 2.51, -7.11], [0.025, 2.511, -7.112], [2.497, 5.047, -7.11], [-2.524, 6.298, -6.239], [0.01, 3.776, -6.232], [-2.514, 3.774, -6.24], [-0.009, 6.289, -6.228], [0.003, 1.262, -6.215], [-1.259, 3.773, -5.347], [1.264, 3.775, -5.343], [-1.261, 1.255, -5.338], [-1.265, 6.291, -5.343], [-3.77, 3.772, -5.34], [-1.261, 2.515, -4.451], [-3.776, 2.514, -4.451], [-1.26, 5.032, -4.454], [1.258, 2.515, -4.45], [1.26, 5.032, -4.449], [0.0, 5.036, -3.561], [-2.518, 2.518, -3.561], [-2.518, 5.036, -3.561], [0.0, 0.0, -3.561], [0.0, 2.518, -3.561], [0.0, 6.294, -2.67], [-2.518, 3.777, -2.67], [-2.518, 6.294, -2.67], [0.0, 1.259, -2.67], [0.0, 3.777, -2.67], [1.259, 3.777, -1.78], [-1.259, 1.259, -1.78], [-1.259, 3.777, -1.78], [-1.259, 6.294, -1.78], [-3.777, 3.777, -1.78], [1.259, 5.036, -0.89], [-1.259, 2.518, -0.89], [-1.259, 5.036, -0.89], [-3.777, 2.518, -0.89], [1.259, 2.518, -0.89], [-2.518, 5.036, 0.0], [0.0, 0.0, 0.0], [0.0, 2.518, 0.0], [0.0, 5.036, 0.0], [-2.518, 2.518, 0.0], [-2.518, 6.294, 0.89], [0.0, 1.259, 0.89], [0.0, 3.777, 0.89], [-2.518, 1.259, 0.89], [-2.518, 3.777, 0.89], [-1.259, 3.777, 1.78], [-1.259, 6.294, 1.78], [-3.777, 3.777, 1.78], [1.259, 3.777, 1.78], [-1.259, 1.259, 1.78], [-1.259, 5.036, 2.67], [-3.777, 2.518, 2.67], [1.259, 2.518, 2.67], [1.259, 5.036, 2.67], [-1.259, 2.518, 2.67], [0.0, 2.518, 3.561], [0.0, 5.036, 3.561], [-2.518, 2.518, 3.561], [-2.518, 5.036, 3.561], [0.0, 0.0, 3.561], [-2.517, 1.257, 4.448], [-2.517, 3.777, 4.451], [-2.519, 6.296, 4.449], [0.002, 3.778, 4.456], [0.002, 1.257, 4.453], [-1.26, 6.297, 5.33], [1.259, 3.771, 5.348], [-1.25, 1.26, 5.34], [-1.264, 3.773, 5.342], [-3.768, 3.781, 5.343], [-1.282, 5.042, 6.219], [1.264, 5.038, 6.218], [-3.758, 2.516, 6.22], [-3.78, 5.034, 6.263], [-1.254, 2.51, 6.25], [-0.044, 5.04, 7.071], [-4.991, 2.522, 7.086], [-2.494, 2.494, 7.136], [-2.533, 5.045, 7.152], [-0.001, 2.522, 7.165], [-0.012, 3.846, 8.024], [-0.017, 6.246, 8.032], [-2.498, 3.742, 8.035], [-2.518, 6.348, 8.049], [0.02, 1.222, 8.04], [-1.263, 0.804, 8.802], [1.243, 4.252, 8.824], [-3.736, 3.738, 8.867], [-1.245, 3.791, 8.886], [-1.276, 6.312, 8.916], [-3.494, 4.478, 10.16], [-1.04, 3.081, 10.216], [-1.457, 5.096, 10.513], [-4.029, 2.498, 10.472], [-1.661, 1.262, 10.631], [1.025, 3.804, 10.734], [0.077, 1.946, 11.074], [-2.3, 6.378, 11.999], [0.175, 5.11, 12.117], [-3.242, 4.486, 12.347], [-0.81, 3.254, 12.398], [-0.361, 0.724, 12.663], [-2.953, 1.97, 12.712], [1.159, 3.861, 12.9], [-1.392, 5.142, 12.877], [-1.321, 2.061, 14.023], [-3.832, 3.33, 14.031], [0.257, 5.195, 14.319], [-2.28, 6.472, 14.329], [0.598, 2.738, 14.544], [-1.939, 4.001, 14.533], [-0.35, 0.87, 14.853], [-2.868, 2.115, 14.847], [-0.318, 4.074, 15.96], [-2.832, 5.334, 15.954], [-1.261, 2.194, 16.247], [-3.771, 3.451, 16.243], [1.596, 4.758, 16.478], [-0.915, 6.016, 16.474], [0.656, 2.875, 16.766], [-1.858, 4.135, 16.761], [-1.828, 1.059, 17.874], [-4.345, 2.303, 17.868], [-0.239, 4.209, 18.188], [-2.776, 5.471, 18.176], [0.102, 1.738, 18.392], [-2.435, 3.015, 18.402], [1.654, 4.879, 18.689], [-0.857, 6.149, 18.699]]}}], "notes_on_the_results": {"notes": ["the search could add or remove atoms at the chemical potentials given, as if from a reservoir, and the interface energy includes what that gained; had the two crystals been their only source, with pure elements left over, the same cells would give 3.85 J/m², or less if those elements reacted in turn"]}, "run_times": ["structure search with the learned potential PET-MAD, 5 runs (150 to 246 atoms): 1,052 to 1,902 s each on 16 vCPUs (AMD EPYC).", "r²SCAN relaxation in our DFT code, 2 runs (164 to 232 atoms): 92 to 303 s each on 16 vCPUs (AMD EPYC).", "r²SCAN single point in our DFT code (232 atoms): 1,314 s on 16 vCPUs (AMD EPYC).", "r²SCAN single point in our DFT code (164 atoms): 309 s on 16 vCPUs (Intel Xeon)."]}